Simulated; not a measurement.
{"formula": "CuInS2", "space_group": "R3m", "property": "lattice thermal conductivity", "of": {"temperature_K": 300}, "method": {"name": "harmonic phonons by finite displacements in r²SCAN", "program": "Our DFT code for the forces and phonopy 4.13 for the interpolation, with our own scripts for the force constants and sums", "known_error": "In our tests of r²SCAN, 11 of 136 crystals with a measured structure had an imaginary mode, and in 7 crystals whose lowest mode was at 20i to 73i cm⁻¹, VASP's lay within 9 cm⁻¹ of it."}, "notes": ["Wavevectors q are in the reciprocal axes of the conventional cell.", "The remaining notes are on the crystal's structure and ground state.", "r²SCAN puts Cu's and Ag's filled d levels too high, so such a compound's gap is typically 0.6 to 1.1 eV too narrow, and can close."], "values": {"conductivity_W_per_m_K": null}, "structure": {"cell": {"a": 3.846, "c": 18.364}, "sites": [["Cu", "3a", 0, 0, 0], ["In", "3a", 0, 0, 0.1404], ["S", "3a", 0, 0, 0.3767], ["S", "3a", 0, 0, 0.8758]], "relaxed_in": "r²SCAN", "starting_structure": "a calculated one from the Alexandria database"}, "ground_state": {"method": "r²SCAN", "program": "our DFT code", "energy_above_hull_meV_per_atom": 70, "magnetic_order": "none"}, "notes_on_the_results": {"notes": ["No conductivity was calculated, since the Boltzmann equation needs every phonon to be real.", "There are imaginary modes at 1 of the 9 wavevectors that were calculated. The lowest calculated mode is 10i cm⁻¹ at q = (0, 1/8, 5/8). It has 47% of its kinetic energy on In, 31% on Cu and 22% on S, and moves the atoms mostly perpendicular to c. So the crystal would probably distort at 0 K, unless zero-point motion prevents it. Heat can make such a structure stable, which harmonic phonons can't show.", "The remaining notes are on the crystal's structure and ground state.", "The crystal lies 70 meV per atom above another structure of this formula, a measured one (COD 9009929) in space group I-42d."]}, "run_times": {"this_property": ["Our DFT code, r²SCAN single point, 10 runs (4 atoms): from 14 s to 48 s (both of those: 864 k-points) on 4 vCPUs (Intel Xeon), summing to 4.9 min.", "Our DFT code, r²SCAN single point, 56 runs: from 8 s (8 atoms, 432 k-points) to 70 s (16 atoms, 216 k-points) on 16 vCPUs, summing to 25 min.", "Our DFT code, r²SCAN DFPT permittivity and Born charges with their ground state (4 atoms, 500 k-points, further k-points of its own for the field's response): 16 s on 16 vCPUs (AMD EPYC).", "phonopy, phonon spectrum and thermal properties from given force constants (4 atoms): 2 s on 4 vCPUs (AMD EPYC).", "phonopy, phonon density of states from given force constants (4 atoms): 2 s on 4 vCPUs (AMD EPYC).", "Together these used 7.1 vCPU-hours."]}}